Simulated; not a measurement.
{"material": "amorphous SiO₂/largely crystalline HfO₂ with an oxide layer of 75% Dy and 25% Sr", "family": "dipole layers between amorphous silica and largely crystalline hafnia", "design": {"dopant": "Dy", "codopant": "Sr", "share": 25}, "added_cations_1e14_per_cm2": {"Dy": 5.44, "Sr": 1.81}, "method": "Learned potentials made this structure. NEP89 quenched the two films, and PET-MAD relaxed them, and then, with every mass set to 25 u, melted the middle of the stack at 5000 K, held it at 3200 K for 4.5 ps, cooled it to 1400 K in 9 ps and then to 100 K, and relaxed it. r²SCAN in our DFT code at 500 eV (PAW, Γ point, dipole correction) then relaxed it for up to 12 steps, towards 0.12 eV/Å. Atoms tagged 0 stayed where the potentials put them, and those tagged 2 moved as one body. The undoped stacks' and crystalline oxides' values were calculated beforehand in our DFT code, with the same PAW files. A threshold shift is the vacuum step of a blank, which is the same stack with a layer of HfO₂, less this stack's. The learned potential is poor for open 4f shells, so it melted Y in place of Dy, and only the DFT relaxation tells the two apart. There Dy is trivalent, with its 4f electrons held in the core, so their levels are left out of the gap.", "check_against_measurements": "This method missed its check: for six elements, differences between mean shifts were 0.32 V off, where 0.25 was allowed and predicting no change gives 0.44. That supports a large change's direction, and not its size. The other quantities are unchecked. Measured with Dy alone, in other stacks: about −0.25 V from a 1 nm cap, of which an unknown share reached the interface (Van Elshocht et al., Journal of Vacuum Science and Technology B 27, 209, 2009). Measured with Sr alone, in other stacks: the most negative of five caps of unknown dose (Kirsch et al., Applied Physics Letters, 2008), whose shifts were 0.25 to 0.6 V in size (Sivasubramani et al., VLSI Symposium 2007).", "limits": "There is no silicon channel, gate metal or fixed charge, and the layer was put at the interface by hand. The potentials have no explicit long-range electrostatics. PET-MAD's energies favour large dipoles more than r²SCAN's do, so it probably exaggerates differences between layers. The slab's free faces can set its gap. The melt's height is fixed by an assumed volume for each oxide, which the added thickness mostly repeats.", "note": "This is one small glass. Its step scatters from glass to glass by 0.6 to 1.2 V, depending on the layer, so only the mean of many is a prediction. A state's shares are as our DFT code divides it among the atoms, and another division would give other shares.", "caution": "Some of these results are doubtful; see the notes after them.", "zero_of_the_shifts": "The blank only adds HfO₂ to HfO₂, which should shift nothing, yet its vacuum step lies 0.26 ± 0.05 V from that of the stack with no layer, for an unknown cause. So the zero of these shifts is unsure by about that much, and those from the blank were mostly more negative than the measured ones.", "threshold_shift_of_all_cells_V": {"mean": -0.654, "standard_error": 0.077, "cells": 128, "mean_from_the_stack_with_no_layer": -0.39}, "r2SCAN": {"vacuum_step_hafnia_less_silica_eV": -0.524, "slab_gap_eV": 3.609, "highest_filled_state_shares": {"O": 0.94, "Si": 0.0, "Hf": 0.03, "Sr": 0.01, "Dy": 0.02}, "lowest_empty_state_shares": {"O": 0.59, "Si": 0.09, "Hf": 0.04, "Sr": 0.11, "Dy": 0.17}, "threshold_shift_V": -0.996, "largest_force_left_eV_per_angstrom": 0.075, "dopants": {"Dy": {"effective_coordination_number": 4.84, "oxygen_bond_angstrom": 2.231, "share_of_its_oxygens_on_Si": 0.3, "share_of_its_oxygens_on_Hf": 0.61}, "Sr": {"effective_coordination_number": 4.61, "oxygen_bond_angstrom": 2.458, "share_of_its_oxygens_on_Si": 0.4, "share_of_its_oxygens_on_Hf": 0.4}}, "Si_O_Si_bridges": 45, "oxygens_on_one_Si": 6, "O_O_bonds": 0}, "structure_from_the_learned_potentials": {"cell_angstrom": [10.5, 10.5, 29.0], "elements": "O Si O Si O O O Si O O Si Si O O Si Si O Si O Si O O O O O O Si O O Si Si O Si O O O O O O O O O Si O Si Si Si Si O O O O O O O O Si Si O O O O Si Si O O Si O O O O Si O O Hf O Hf O O O O O O O Hf Hf O Hf O O O O O O O O O O O Hf O Hf O O O Hf Hf O Hf O Hf O O O O Hf O O O O O Hf Hf Hf O Hf O Hf O O O O O Hf Hf O Hf Hf Hf O Hf O Hf O Sr O O Dy O O Dy O Dy O Dy O Dy O O Dy O Sr O", "tags": "1001101011100111000101100011100111001000000110010111100010001011001111101211211111111112221221112222222121112221222121212221111122212112222111221111111111111111111", "positions_angstrom": [[6.022, 1.368, 12.218], [8.084, 5.656, 6.465], [2.458, 1.23, 7.662], [0.886, 0.081, 12.446], [3.935, 5.724, 9.697], [4.621, 7.228, 5.37], [2.566, 3.21, 9.666], [8.967, 0.831, 7.05], [3.872, 7.637, 11.99], [6.028, 8.771, 10.639], [3.395, 4.378, 10.528], [7.81, 8.662, 6.667], [7.625, 8.585, 8.3], [8.138, 6.844, 10.302], [2.212, 7.738, 12.171], [6.932, 9.43, 9.462], [8.011, 5.58, 8.094], [2.859, 3.557, 5.632], [8.404, 7.239, 6.138], [7.953, 6.99, 11.896], [5.014, 1.647, 7.108], [8.722, 8.356, 12.247], [1.457, 1.479, 12.937], [6.356, 9.006, 6.035], [0.539, 3.223, 7.83], [4.599, 8.04, 7.834], [5.964, 2.62, 11.143], [9.296, 4.523, 10.108], [6.431, 7.119, 12.516], [5.016, 5.669, 5.784], [3.93, 6.607, 8.26], [8.416, 9.922, 10.083], [1.246, 7.391, 9.135], [2.443, 4.744, 11.747], [9.648, 1.973, 6.101], [4.716, 5.544, 7.362], [0.247, 0.102, 10.929], [10.43, 6.488, 8.818], [6.643, 5.344, 5.7], [5.637, 10.237, 8.623], [2.336, 6.854, 8.018], [2.965, 3.714, 7.244], [6.07, 1.26, 8.255], [7.235, 3.536, 11.548], [5.344, 8.252, 12.008], [10.417, 3.417, 6.311], [4.815, 8.59, 6.304], [8.903, 9.156, 13.652], [9.85, 0.458, 8.344], [1.814, 2.834, 16.539], [7.599, 10.23, 13.905], [2.012, 9.384, 12.402], [1.597, 7.26, 10.731], [3.967, 4.629, 5.037], [7.546, 1.38, 7.608], [0.984, 8.976, 8.909], [6.084, 0.331, 13.483], [3.644, 0.997, 6.519], [3.87, 9.921, 6.089], [9.304, 4.615, 6.08], [4.667, 3.558, 11.204], [1.226, 3.705, 5.329], [9.006, 5.9, 9.295], [8.726, 4.156, 11.553], [8.76, 9.914, 6.262], [3.258, 1.998, 5.273], [10.108, 9.992, 9.584], [5.246, 9.478, 13.094], [6.096, 2.114, 9.623], [9.676, 3.249, 12.426], [10.196, 10.123, 13.536], [2.073, 2.758, 8.196], [3.402, 7.743, 18.39], [3.326, 9.126, 22.141], [8.778, 4.189, 17.859], [6.768, 4.751, 18.249], [1.574, 8.011, 22.426], [0.158, 5.165, 17.839], [1.542, 10.454, 19.911], [3.452, 4.906, 18.237], [1.597, 7.749, 20.204], [8.741, 5.224, 19.662], [5.173, 2.52, 20.363], [1.951, 0.267, 15.712], [3.256, 0.977, 19.879], [3.367, 6.336, 19.822], [4.99, 10.449, 20.061], [10.325, 0.098, 23.529], [8.574, 4.196, 23.955], [5.072, 4.195, 23.963], [1.601, 5.213, 19.976], [8.576, 1.39, 23.904], [1.577, 9.45, 23.953], [5.176, 7.725, 20.237], [5.122, 5.225, 20.168], [3.43, 2.392, 18.43], [10.324, 9.126, 22.14], [8.573, 9.448, 23.955], [5.074, 6.638, 23.906], [3.326, 5.346, 23.531], [10.322, 1.348, 21.944], [3.326, 0.095, 23.532], [1.571, 6.64, 23.898], [8.451, 2.462, 20.198], [1.57, 1.391, 23.902], [10.287, 1.235, 19.815], [10.421, 6.379, 19.798], [10.315, 2.65, 18.298], [6.825, 0.096, 23.531], [3.327, 3.876, 22.14], [8.573, 2.76, 22.429], [6.833, 10.203, 18.449], [6.82, 3.877, 22.142], [3.326, 1.349, 21.949], [5.075, 9.447, 23.958], [1.679, 3.734, 18.457], [6.819, 6.6, 21.949], [10.346, 10.451, 18.086], [6.822, 9.127, 22.139], [1.569, 2.515, 20.229], [10.324, 6.598, 21.945], [8.573, 8.011, 22.429], [6.823, 5.345, 23.533], [1.607, 8.882, 18.359], [6.16, 2.101, 17.983], [8.653, 9.099, 18.684], [8.546, 7.704, 20.324], [5.066, 8.986, 18.538], [1.577, 4.198, 23.955], [3.326, 6.599, 21.948], [5.078, 1.39, 23.908], [8.482, 5.592, 16.344], [8.576, 6.637, 23.899], [5.081, 3.746, 18.763], [6.902, 6.283, 19.834], [10.326, 3.874, 22.14], [5.074, 8.009, 22.43], [1.576, 2.76, 22.428], [10.325, 5.346, 23.528], [10.239, 7.809, 18.388], [6.799, 1.177, 19.866], [8.336, 9.418, 16.645], [5.074, 2.759, 22.432], [6.823, 1.351, 21.948], [3.071, 8.749, 14.997], [1.496, 8.016, 16.541], [8.971, 7.911, 14.687], [7.078, 0.714, 16.476], [5.401, 8.888, 16.43], [6.959, 7.619, 18.292], [7.215, 7.663, 16.136], [5.498, 1.024, 14.836], [1.223, 3.647, 13.085], [3.385, 10.261, 18.04], [0.198, 1.366, 16.366], [8.66, 10.483, 20.116], [3.488, 1.398, 16.43], [8.559, 2.434, 16.311], [0.219, 4.629, 14.689], [0.127, 6.508, 15.75], [8.52, 5.564, 12.461], [8.437, 4.011, 14.496], [1.729, 7.106, 13.553]]}, "structure_after_r2SCAN": {"cell_angstrom": [10.5, 10.5, 29.0], "elements": "O Si O Si O O O Si O O Si Si O O Si Si O Si O Si O O O O O O Si O O Si Si O Si O O O O O O O O O Si O Si Si Si Si O O O O O O O O Si Si O O O O Si Si O O Si O O O O Si O O Hf O Hf O O O O O O O Hf Hf O Hf O O O O O O O O O O O Hf O Hf O O O Hf Hf O Hf O Hf O O O O Hf O O O O O Hf Hf Hf O Hf O Hf O O O O O Hf Hf O Hf Hf Hf O Hf O Hf O Sr O O Dy O O Dy O Dy O Dy O Dy O O Dy O Sr O", "tags": "1001101011100111000101100011100111001000000110010111100010001011001111101211211111111112221221112222222121112221222121212221111122212112222111221111111111111111111", "positions_angstrom": [[6.15, 1.312, 12.122], [8.084, 5.656, 6.465], [2.458, 1.23, 7.662], [1.03, 0.03, 12.381], [3.986, 5.723, 9.68], [4.621, 7.228, 5.37], [2.598, 3.215, 9.66], [8.967, 0.831, 7.05], [3.987, 7.577, 12.02], [6.058, 8.728, 10.596], [3.467, 4.376, 10.513], [7.81, 8.662, 6.667], [7.625, 8.585, 8.3], [8.14, 6.791, 10.286], [2.311, 7.692, 12.131], [6.948, 9.44, 9.456], [8.011, 5.58, 8.094], [2.859, 3.557, 5.632], [8.404, 7.239, 6.138], [8.084, 6.96, 11.882], [5.014, 1.647, 7.108], [8.922, 8.318, 12.112], [1.616, 1.414, 12.885], [6.356, 9.006, 6.035], [0.539, 3.223, 7.83], [4.599, 8.04, 7.834], [6.038, 2.612, 11.118], [9.342, 4.484, 10.064], [6.58, 7.149, 12.53], [5.016, 5.669, 5.784], [3.93, 6.607, 8.26], [8.425, 9.937, 10.076], [1.25, 7.391, 9.132], [2.551, 4.791, 11.734], [9.648, 1.973, 6.101], [4.716, 5.544, 7.362], [0.289, 0.108, 10.911], [10.43, 6.488, 8.818], [6.643, 5.344, 5.7], [5.637, 10.237, 8.623], [2.336, 6.854, 8.018], [2.965, 3.714, 7.244], [6.07, 1.26, 8.255], [7.308, 3.522, 11.525], [5.448, 8.221, 11.991], [10.417, 3.417, 6.311], [4.815, 8.59, 6.304], [9.115, 9.079, 13.543], [9.85, 0.458, 8.344], [2.275, 2.734, 16.299], [7.787, 10.13, 13.769], [2.137, 9.339, 12.261], [1.673, 7.223, 10.698], [3.967, 4.629, 5.037], [7.546, 1.38, 7.608], [0.984, 8.976, 8.909], [6.285, 0.287, 13.388], [3.644, 0.997, 6.519], [3.87, 9.921, 6.089], [9.304, 4.615, 6.08], [4.73, 3.541, 11.196], [1.226, 3.705, 5.329], [9.022, 5.868, 9.287], [8.81, 4.116, 11.527], [8.76, 9.914, 6.262], [3.258, 1.998, 5.273], [10.122, 9.994, 9.584], [5.369, 9.475, 13.042], [6.12, 2.142, 9.587], [9.788, 3.205, 12.361], [10.383, 10.074, 13.501], [2.073, 2.758, 8.196], [3.914, 7.678, 18.183], [3.835, 9.076, 21.922], [9.277, 4.077, 17.797], [7.266, 4.655, 18.11], [2.082, 7.962, 22.208], [0.622, 5.074, 17.675], [2.035, 10.393, 19.744], [3.942, 4.842, 18.001], [2.087, 7.688, 19.977], [9.239, 5.171, 19.518], [5.659, 2.458, 20.148], [2.399, 0.112, 15.539], [3.747, 0.925, 19.674], [3.86, 6.269, 19.605], [5.482, 10.394, 19.863], [10.833, 0.049, 23.31], [9.082, 4.146, 23.737], [5.581, 4.146, 23.744], [2.107, 5.146, 19.757], [9.084, 1.34, 23.686], [2.085, 9.4, 23.734], [5.67, 7.66, 20.044], [5.593, 5.158, 19.962], [3.91, 2.328, 18.207], [10.832, 9.076, 21.921], [9.081, 9.398, 23.736], [5.582, 6.589, 23.687], [3.834, 5.296, 23.313], [10.83, 1.299, 21.726], [3.835, 0.045, 23.313], [2.08, 6.59, 23.679], [8.935, 2.446, 19.91], [2.079, 1.342, 23.683], [10.812, 1.143, 19.6], [10.927, 6.316, 19.593], [10.825, 2.546, 18.076], [7.333, 0.047, 23.313], [3.835, 3.826, 21.922], [9.081, 2.711, 22.211], [7.333, 10.13, 18.269], [7.329, 3.827, 21.923], [3.834, 1.299, 21.731], [5.583, 9.397, 23.74], [2.172, 3.666, 18.23], [7.327, 6.55, 21.731], [10.867, 10.349, 17.88], [7.33, 9.078, 21.921], [2.074, 2.46, 20.008], [10.832, 6.548, 21.726], [9.081, 7.962, 22.21], [7.331, 5.295, 23.315], [2.089, 8.813, 18.151], [6.628, 2.021, 17.773], [9.148, 9.028, 18.484], [9.041, 7.653, 20.111], [5.554, 8.934, 18.377], [2.085, 4.148, 23.736], [3.834, 6.549, 21.729], [5.586, 1.34, 23.689], [8.899, 5.54, 16.28], [9.084, 6.587, 23.68], [5.558, 3.676, 18.558], [7.381, 6.209, 19.648], [10.834, 3.824, 21.921], [5.583, 7.959, 22.212], [2.084, 2.71, 22.209], [10.834, 5.296, 23.31], [10.706, 7.719, 18.166], [7.3, 1.129, 19.645], [8.799, 9.313, 16.44], [5.582, 2.709, 22.213], [7.331, 1.301, 21.729], [3.506, 8.598, 14.879], [1.971, 7.865, 16.399], [9.233, 7.775, 14.487], [7.495, 0.589, 16.278], [5.872, 8.876, 16.253], [7.414, 7.559, 18.129], [7.612, 7.548, 16.0], [5.804, 1.027, 14.741], [1.362, 3.563, 12.986], [3.85, 10.197, 17.865], [0.636, 1.264, 16.141], [9.171, 10.442, 19.9], [3.931, 1.296, 16.23], [9.007, 2.242, 16.122], [0.484, 4.531, 14.614], [0.483, 6.463, 15.591], [8.636, 5.526, 12.437], [8.694, 3.947, 14.506], [1.832, 7.093, 13.524]]}, "notes_on_the_results": {"known_limit": "Where our DFT code holds a lanthanide's 4f shell in the core, it uses pslibrary's PAW files with an added f projector. That projector was set by agreement with VASP, so a repeat in VASP isn't wholly independent. "}, "run_times": ["melt and quench of 2 cells with the learned potential PET-MAD, 64 runs (163 atoms): 3,008 to 5,317 s each on 4 vCPUs (AMD EPYC, Intel Xeon).", "r²SCAN relaxation in our DFT code, 128 runs (163 atoms): 132 to 800 s each on 16 vCPUs (AMD EPYC, Intel Xeon).", "HSE06 single point in our DFT code, 4 runs (163 atoms): 485 to 1,202 s each on 16 vCPUs (AMD EPYC, Intel Xeon)."]}